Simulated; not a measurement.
{"formula": "TiSnO3", "space_group": "P2_1/m", "property": "point defect", "of": {"defect": "Nb on Ti's site"}, "method": {"name": "HSE06 supercell at one k-point, with the atoms held where r²SCAN+rVV10 left them after a search in PBEsol, and corrected for its size", "program": "VASP 6.6.1, with our DFT code for the band gap and the permittivities, and pydefect 0.10.1 for the correction"}, "notes": ["Charges from +1 to −1 were calculated, in a supercell of 60 atoms whose images lie 9.6 Å apart. There, at one mean-value k-point, away from Γ, VASP relaxed eleven defect structures with PBEsol, and then, with r²SCAN+rVV10, the best at each charge that the defect held. A relaxation stops, often at its first step in the second functional, once it is predicted to gain under 4 meV more in the first or 8 meV in the second, and that gain is counted. One that runs out of steps may have up to 50 meV left. The size correction (after Kumagai and Oba) uses a static permittivity of 11 to 38 by axis.", "Where Nb has a partly filled d or f shell, its levels are less sure, since its structures and spins come from semilocal functionals, and a hybrid too can misplace such a shell.", "Only the nearest neighbours are listed, so longer bonds may be left out.", "The remaining notes are on the crystal's structure and ground state.", "The gap in r²SCAN+rVV10 is typically 20 to 30% too narrow, by our tests."], "caution": "Some of these results are doubtful; see the notes after them.", "values": {"host_band_gap_eV": 3.09, "stable_charges": [1, 0, -1], "transition_levels": [{"charges": "+1/0", "above_valence_band_eV": 2.2, "below_conduction_band_eV": 0.88}, {"charges": "0/-1", "above_valence_band_eV": 2.88, "below_conduction_band_eV": 0.2}]}, "structure": {"cell": {"a": 6.151, "b": 3.658, "c": 6.702, "beta": 111.4}, "sites": [["Ti", "2e", 0.0178, 0.25, 0.1936], ["Sn", "2e", 0.4196, 0.25, 0.7225], ["O", "2e", 0.0532, 0.25, 0.902], ["O", "2e", 0.3091, 0.25, 0.3865], ["O", "2e", 0.8059, 0.25, 0.3269]], "relaxed_in": "r²SCAN+rVV10", "starting_structure": "a calculated one from the Alexandria database"}, "ground_state": {"method": "r²SCAN+rVV10", "program": "our DFT code", "energy_above_hull_meV_per_atom": 68, "magnetic_order": "none"}, "notes_on_the_results": {"notes": ["VASP then ran HSE06 on three of the defect's structures and on the perfect cell, with the atoms held. Those are the states that were stable in r²SCAN or might become so, with any other spin that lay lowest in PBEsol but that neither of the two could hold, and the hybrid hasn't tested any other charge. The valence-band top is the perfect cell's highest level, moved by r²SCAN's step from its k-point to the true top, and the gap of 3.1 eV is HSE06's by our DFT code. These values leave out spin–orbit coupling, which hardly changes the ground state's gap.", "As the Fermi level rises through the gap, the defect's charge goes from +1 to 0, then −1. (+1/0) lies 2.20 eV above the valence-band top and 0.88 eV below the conduction-band bottom. (0/−1) lies 2.88 eV above the valence-band top and 0.20 eV below the conduction-band bottom.", "Counting from the valence-band top, the study from r²SCAN+rVV10's energies, in the same gap, has (+1/0) at 2.20 eV; (0/−1) at 2.58 eV.", "At a charge of +1, it has 5 O at 1.85 to 2.11 Å, where Ti had 5 O at 1.79 to 2.04 Å. At a charge of 0, with one unpaired electron and 85% of the atoms' spin on one Nb, it has 5 O at 1.86 to 2.12 Å, where Ti had 5 O at 1.79 to 2.04 Å. At a charge of −1, it has 5 O at 1.86 to 2.15 Å, where Ti had 5 O at 1.79 to 2.04 Å.", "In the study in r²SCAN, the last electron at a charge of −1 is bound hardly more deeply, if at all, than one that traps itself in the perfect crystal, which gains 0.47 eV with its self-interaction avoided. So it may belong or pass to the host, and that charge may not be stable. In such a compound of Ti, HSE06's gap may be too wide as well as too narrow, and the levels' depths err with it.", "The remaining notes are on the crystal's structure and ground state.", "Another structure of this formula, one from the Materials Project in space group R-3, lies 41 meV per atom below the crystal."], "on_the_method": {"known_error": "Twenty donors' levels were 0.13 eV from measured ones on average, but the eight deeper than 0.1 eV were 0.3 off and the worst 1.2."}}, "run_times": {"this_property": ["Our DFT code, r²SCAN single point, 2 runs (10 atoms): 5 s (80 k-points) and 7 s (270 k-points) on 4 vCPUs (AMD EPYC).", "Our DFT code, r²SCAN single point with band energies, 2 runs (10 atoms, 80 k-points): 5 s (bands at 19 k-points) and 9 s (bands at 138 k-points) on 4 vCPUs (AMD EPYC).", "Our DFT code, HSE06 single point with band energies (10 atoms, 80 k-points, bands at 5 k-points): 61 s on 16 vCPUs (AMD EPYC).", "Our DFT code, r²SCAN single point with band energies (10 atoms, 128 k-points, bands at 4 k-points): 8 s on 4 vCPUs (AMD EPYC).", "Our DFT code, r²SCAN DFPT Γ-point phonons, permittivity and Born charges with their ground state (10 atoms, 96 k-points, further k-points of its own for the field's response): 33 s on 16 vCPUs (Intel Xeon).", "pydefect, finite-size charge corrections, 12 runs: 2 to 3 s each on 4 vCPUs, summing to 28 s.", "Its runs, timed or not, include those on the perfect crystal, and the semilocal search for the defect's structures."]}}